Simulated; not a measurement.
{"material": "TiNi on InAs(110)", "family": "metallic compounds on III–V and II–VI semiconductors", "design": {"semiconductor": "InAs", "face": "(110)", "contact": "TiNi"}, "name": "TiNi on InAs(110)", "semiconductor": "InAs", "semiconductor_face": "(110)", "contact": "TiNi", "contact_structure": "relaxed from COD 9010010", "contact_space_group": "P2_1/m", "spin": "none, so any magnetic order is left out", "terminating_element": null, "segregated_element": null, "method": "Periodic cells of alternating semiconductor and contact, each with two interfaces and its own orientation of the contact, which takes the strain. The learned potential PET-MAD chose each cell's endings and arrangement. Our DFT code then relaxed all but the semiconductor's middle in r²SCAN (PAW, 480 eV). A barrier joins r²SCAN's Fermi level to the bulk's HSE06 band edges through the electrostatic potential in that middle, with spin–orbit coupling in the valence edge. It and the interface energy are means of the cell's two interfaces. The interface energy is against the bulk semiconductor and the strained contact, whose strain energy is the learned potential's, at the chemical potentials given, which are in the middle of any range that is left free, and against the pure element for any added atoms. That with no reservoir has each cell at the potentials that favour it least, of those that the two crystals allow. A relaxation has settled once its forces are under 0.12 eV/Å and the next step promises under 0.03 eV, or once they are under 0.35 eV/Å and two steps have gained under 0.03 eV.", "check_against_measurements": {"summary": "This method failed its comparison with measurements on such contacts. Against 47 published barriers of cleanly laid contacts on III–V crystals, nearly all pure metals and two on an antimony-covered face, it was 0.30 eV off (root mean square), and 0.19 eV too low on average. The difference between two contacts on one crystal was 0.22 eV off, which is worse than the 0.17 eV of predicting none, though the difference between two semiconductors under one metal did beat that. These compounds, the ordered alloys and interface energies are unchecked. So these values are this method's, and aren't known to be a real contact's.", "properties": {}}, "notes": ["arsenic's chemical potential is against its layers as r²SCAN relaxed them, which lie much further apart than in grey arsenic", "every interface is clean and at 0 K; the search lets the outer 3 to 4 Å of each crystal mix, which for a reactive metal can take up most or all of the contact, as that may be only 11 Å thick", "the search is short and can miss the lowest arrangement, and the barriers have no image lowering or band bending", "the k-mesh is shifted to leave out the zone's centre, so states at a band's very edge aren't sampled; a negative barrier means that the Fermi level lies in the band, and its size is rough", "VASP supplied the band edges' small steps from the k-mesh to the true extrema, and the spin–orbit shift"], "caution": "Some of these results are doubtful; see the notes after them.", "electron_barrier_eV": -0.43, "hole_barrier_eV": 0.68, "hse06_band_gap_eV": 0.25, "interface_energy_J_per_m2": 0.5, "interface_energy_with_no_reservoir_J_per_m2": 0.8, "values_are": "means over the cells", "cells_without_a_result": 0, "barrier_standard_error_eV": 0.09, "barrier_standard_error_is": "from these cells' scatter", "chemical_potentials_against_the_elements_eV": {"In": -0.39, "As": -0.39, "Ti": -0.41, "Ni": -0.41}, "cells": [{"contact_face": "(011)", "contact_strains_percent": [-0.6, -0.9], "area_angstrom2": 52.8, "formula": "As27In22Ni26Ti32", "electron_barrier_eV": -0.27, "hole_barrier_eV": 0.52, "interface_energy_J_per_m2": 0.37, "k_mesh": [4, 4, 1], "largest_force_eV_per_angstrom": 0.092, "relaxation_settled": true, "thickest_mixed_layer_angstrom": 3.1, "contact_atoms": 58, "contact_atoms_over_3.6_angstrom_from_the_semiconductors": 33, "structure_from_the_learned_potential": {"lattice_angstrom": [[4.319, 6.108, 0.0], [-4.319, 6.108, 0.0], [-1.055, 3.657, 41.647]], "species": ["Ni", "Ni", "Ni", "Ni", "Ni", "Ni", "Ti", "Ti", "Ti", "Ti", "Ti", "Ti", "Ni", "Ni", "As", "As", "As", "Ti", "As", "In", "As", "As", "In", "In", "In", "As", "In", "As", "In", "As", "In", "As", "In", "As", "In", "As", "In", "As", "In", "As", "In", "As", "In", "As", "In", "As", "In", "As", "In", "As", "In", "As", "In", "As", "In", "As", "In", "As", "In", "Ti", "As", "Ti", "As", "In", "As", "Ti", "Ti", "Ti", "Ti", "Ti", "As", "Ni", "Ni", "Ni", "Ni", "Ni", "Ni", "Ti", "Ti", "Ti", "Ti", "Ti", "Ti", "Ni", "Ni", "Ni", "Ni", "Ni", "Ni", "Ti", "Ti", "Ti", "Ti", "Ti", "Ti", "Ni", "Ni", "Ni", "Ni", "Ni", "Ni", "Ti", "Ti", "Ti", "Ti", "Ti", "Ti"], "cartesian_positions_angstrom": [[-1.708, 4.041, -16.837], [-0.911, 9.987, -16.775], [0.894, 3.908, -16.887], [2.63, 7.67, -16.38], [-1.021, 7.552, -16.292], [0.769, 1.507, -16.159], [0.788, 6.17, -15.791], [0.846, 9.22, -15.324], [3.479, 5.639, -15.12], [-0.485, 3.501, -14.82], [-2.225, 5.89, -14.888], [-2.009, 9.002, -14.483], [2.264, 7.612, -13.911], [-0.25, 7.222, -13.882], [0.3, 1.344, -13.729], [1.402, 5.2, -13.407], [-2.435, 3.891, -13.143], [-0.74, 5.32, -12.03], [-1.756, 7.604, -12.091], [1.209, 7.615, -11.504], [0.011, 10.945, -9.994], [0.034, 4.587, -9.753], [-1.985, 9.252, -9.688], [-2.272, 3.248, -9.413], [0.008, 12.124, -7.634], [-2.182, 7.626, -7.602], [-0.01, 6.136, -7.53], [2.189, 7.592, -7.488], [-2.16, 9.162, -5.399], [0.0, 10.689, -5.399], [-2.16, 3.054, -5.399], [0.0, 4.581, -5.399], [-4.319, 6.108, -3.239], [-2.16, 7.635, -3.239], [0.0, 6.108, -3.239], [2.16, 7.635, -3.239], [2.16, 3.054, -1.08], [0.0, 10.689, -1.08], [-2.16, 3.054, -1.08], [0.0, 4.581, -1.08], [-4.319, 6.108, 1.08], [-2.16, 7.635, 1.08], [0.0, 6.108, 1.08], [2.16, 7.635, 1.08], [-2.16, 9.162, 3.239], [0.0, 10.689, 3.239], [-2.16, 3.054, 3.239], [0.0, 4.581, 3.239], [-4.319, 6.108, 5.399], [-2.16, 7.635, 5.399], [0.0, 6.108, 5.399], [2.16, 7.635, 5.399], [-2.134, 3.22, 7.399], [-0.022, 10.75, 7.6], [-2.056, 9.033, 7.668], [0.065, 4.614, 7.674], [-0.489, 6.82, 9.191], [2.187, 7.733, 9.482], [-4.152, 6.234, 9.761], [1.443, 7.23, 11.705], [-0.527, 5.868, 12.292], [-3.07, 6.071, 12.408], [3.073, 5.548, 12.507], [1.1, 2.816, 12.865], [1.311, 9.388, 13.019], [2.935, 7.576, 14.168], [-0.312, 7.704, 14.19], [1.261, 5.198, 14.37], [-1.463, 4.772, 14.458], [-0.266, 10.686, 14.711], [-3.078, 6.869, 14.881], [-1.974, 9.122, 15.518], [1.549, 9.172, 15.549], [-0.069, 3.029, 15.57], [1.279, 6.777, 16.122], [-1.245, 6.683, 16.202], [3.773, 6.635, 16.273], [-3.044, 5.116, 17.278], [-0.131, 4.869, 17.25], [2.627, 4.83, 17.364], [-0.122, 8.48, 17.376], [1.257, 2.024, 17.645], [2.677, 8.408, 17.579], [1.269, 6.562, 18.678], [-0.386, 0.478, 18.748], [-1.409, 6.662, 18.675], [-1.627, 4.18, 19.185], [1.158, 4.06, 19.24], [-0.072, 10.236, 19.169], [1.292, 8.474, 20.306], [-0.23, 2.36, 20.381], [-1.609, 8.584, 20.363], [2.686, 5.624, 20.692], [-3.043, 5.843, 20.474], [-0.175, 5.77, 20.567], [1.029, 4.001, 21.784], [0.013, 10.184, 21.68], [-1.587, 4.027, 21.732], [2.702, 7.634, 22.322], [-3.168, 7.657, 22.269], [-0.084, 7.711, 22.191], [1.176, 5.894, 23.381], [-0.189, 12.023, 23.544], [-1.604, 6.012, 23.286], [-1.621, 9.34, 23.395], [1.299, 9.348, 23.572], [-0.19, 3.076, 23.951]]}, "structure_relaxed_in_r2scan": {"lattice_angstrom": [[4.319, 6.108, 0.0], [-4.319, 6.108, 0.0], [-1.04, 3.592, 41.617]], "species": ["Ni", "Ni", "Ni", "Ni", "Ni", "Ni", "Ti", "Ti", "Ti", "Ti", "Ti", "Ti", "Ni", "Ni", "As", "As", "As", "Ti", "As", "In", "As", "As", "In", "In", "In", "As", "In", "As", "In", "As", "In", "As", "In", "As", "In", "As", "In", "As", "In", "As", "In", "As", "In", "As", "In", "As", "In", "As", "In", "As", "In", "As", "In", "As", "In", "As", "In", "As", "In", "Ti", "As", "Ti", "As", "In", "As", "Ti", "Ti", "Ti", "Ti", "Ti", "As", "Ni", "Ni", "Ni", "Ni", "Ni", "Ni", "Ti", "Ti", "Ti", "Ti", "Ti", "Ti", "Ni", "Ni", "Ni", "Ni", "Ni", "Ni", "Ti", "Ti", "Ti", "Ti", "Ti", "Ti", "Ni", "Ni", "Ni", "Ni", "Ni", "Ni", "Ti", "Ti", "Ti", "Ti", "Ti", "Ti"], "cartesian_positions_angstrom": [[-1.718, 4.075, -16.826], [-0.917, 10.02, -16.743], [0.885, 3.953, -16.872], [2.618, 7.685, -16.397], [-1.006, 7.593, -16.289], [0.785, 1.531, -16.165], [0.78, 6.18, -15.788], [0.863, 9.21, -15.31], [3.489, 5.681, -15.136], [-0.488, 3.485, -14.85], [-2.234, 5.933, -14.862], [-2.011, 9.017, -14.511], [2.285, 7.614, -13.933], [-0.21, 7.228, -13.854], [0.309, 1.37, -13.69], [1.448, 5.205, -13.426], [-2.428, 3.909, -13.139], [-0.68, 5.301, -12.057], [-1.786, 7.549, -12.132], [1.279, 7.545, -11.508], [-0.006, 10.935, -10.002], [0.029, 4.547, -9.75], [-1.997, 9.232, -9.71], [-2.293, 3.215, -9.442], [-0.019, 12.11, -7.65], [-2.196, 7.616, -7.599], [-0.02, 6.124, -7.553], [2.172, 7.592, -7.465], [-2.16, 9.162, -5.399], [0.0, 10.689, -5.399], [-2.16, 3.054, -5.399], [0.0, 4.581, -5.399], [-4.319, 6.108, -3.239], [-2.16, 7.635, -3.239], [0.0, 6.108, -3.239], [2.16, 7.635, -3.239], [2.16, 3.054, -1.08], [0.0, 10.689, -1.08], [-2.16, 3.054, -1.08], [0.0, 4.581, -1.08], [-4.319, 6.108, 1.08], [-2.16, 7.635, 1.08], [0.0, 6.108, 1.08], [2.16, 7.635, 1.08], [-2.16, 9.162, 3.239], [0.0, 10.689, 3.239], [-2.16, 3.054, 3.239], [0.0, 4.581, 3.239], [-4.319, 6.108, 5.399], [-2.16, 7.635, 5.399], [0.0, 6.108, 5.399], [2.16, 7.635, 5.399], [-2.127, 3.229, 7.407], [-0.011, 10.763, 7.592], [-2.032, 9.032, 7.697], [0.08, 4.622, 7.682], [-0.532, 6.808, 9.222], [2.149, 7.732, 9.478], [-4.206, 6.226, 9.788], [1.467, 7.255, 11.737], [-0.553, 5.96, 12.252], [-3.092, 6.01, 12.415], [3.044, 5.54, 12.516], [1.079, 2.806, 12.846], [1.297, 9.397, 13.028], [2.949, 7.592, 14.2], [-0.292, 7.701, 14.219], [1.254, 5.166, 14.424], [-1.45, 4.769, 14.434], [-0.282, 10.648, 14.721], [-3.072, 6.849, 14.862], [-1.975, 9.123, 15.53], [1.567, 9.205, 15.593], [-0.089, 3.084, 15.635], [1.292, 6.796, 16.13], [-1.239, 6.682, 16.206], [3.787, 6.656, 16.276], [-3.052, 5.103, 17.26], [-0.143, 4.902, 17.3], [2.642, 4.871, 17.36], [-0.138, 8.441, 17.394], [1.262, 2.024, 17.611], [2.7, 8.365, 17.598], [1.264, 6.586, 18.701], [-0.336, 0.482, 18.744], [-1.456, 6.653, 18.679], [-1.67, 4.174, 19.169], [1.229, 4.061, 19.212], [-0.11, 10.239, 19.166], [1.272, 8.507, 20.322], [-0.216, 2.422, 20.36], [-1.601, 8.569, 20.343], [2.696, 5.654, 20.686], [-3.062, 5.818, 20.51], [-0.169, 5.725, 20.54], [1.067, 4.01, 21.759], [-0.024, 10.177, 21.695], [-1.583, 4.039, 21.726], [2.726, 7.629, 22.31], [-3.171, 7.664, 22.262], [-0.118, 7.683, 22.171], [1.192, 5.921, 23.37], [-0.178, 12.025, 23.509], [-1.619, 6.036, 23.284], [-1.632, 9.324, 23.4], [1.316, 9.305, 23.528], [-0.186, 3.07, 23.96]]}}, {"contact_face": "(001)", "contact_strains_percent": [2.5, -0.9], "area_angstrom2": 105.5, "formula": "As60In56Ni54Ti54", "electron_barrier_eV": -0.57, "hole_barrier_eV": 0.82, "interface_energy_J_per_m2": 0.53, "k_mesh": [4, 2, 1], "largest_force_eV_per_angstrom": 0.065, "relaxation_settled": true, "thickest_mixed_layer_angstrom": 0.0, "contact_atoms": 108, "contact_atoms_over_3.6_angstrom_from_the_semiconductors": 72, "structure_from_the_learned_potential": {"lattice_angstrom": [[8.638, 0.0, 0.0], [0.0, 12.216, 0.0], [-2.854, 3.073, 44.42]], "species": ["Ti", "Ti", "Ti", "Ti", "Ti", "Ti", "Ti", "Ti", "Ti", "Ni", "Ni", "Ni", "Ni", "Ni", "Ni", "Ni", "Ni", "Ni", "Ni", "Ni", "Ni", "Ni", "Ni", "Ni", "Ni", "Ni", "Ni", "Ti", "Ti", "Ti", "Ti", "Ti", "Ti", "Ti", "Ti", "Ti", "As", "As", "As", "As", "In", "In", "In", "In", "As", "As", "In", "As", "In", "As", "In", "As", "As", "In", "As", "As", "In", "In", "In", "As", "In", "As", "As", "As", "In", "In", "As", "In", "As", "In", "In", "As", "In", "As", "In", "As", "In", "As", "In", "As", "In", "As", "In", "As", "In", "As", "In", "As", "In", "As", "In", "As", "In", "As", "In", "As", "In", "As", "In", "As", "In", "As", "In", "As", "In", "As", "In", "As", "In", "As", "In", "As", "In", "As", "In", "As", "In", "As", "In", "As", "In", "As", "In", "In", "As", "As", "As", "In", "As", "In", "In", "In", "As", "As", "In", "As", "As", "In", "As", "In", "As", "In", "As", "As", "In", "In", "In", "In", "As", "As", "As", "As", "Ti", "Ti", "Ti", "Ti", "Ti", "Ti", "Ti", "Ti", "Ti", "Ni", "Ni", "Ni", "Ni", "Ni", "Ni", "Ni", "Ni", "Ni", "Ni", "Ni", "Ni", "Ni", "Ni", "Ni", "Ni", "Ni", "Ni", "Ti", "Ti", "Ti", "Ti", "Ti", "Ti", "Ti", "Ti", "Ti", "Ti", "Ti", "Ti", "Ti", "Ti", "Ti", "Ti", "Ti", "Ti", "Ni", "Ni", "Ni", "Ni", "Ni", "Ni", "Ni", "Ni", "Ni", "Ni", "Ni", "Ni", "Ni", "Ni", "Ni", "Ni", "Ni", "Ni", "Ti", "Ti", "Ti", "Ti", "Ti", "Ti", "Ti", "Ti", "Ti"], "cartesian_positions_angstrom": [[3.939, 11.444, -19.076], [1.118, 11.471, -19.086], [6.842, 11.445, -18.94], [1.092, 7.365, -18.93], [6.822, 7.461, -18.911], [3.979, 7.379, -18.831], [6.834, 3.247, -18.809], [1.062, 3.365, -18.801], [3.987, 3.372, -18.806], [8.328, 9.433, -18.393], [5.277, 1.286, -18.336], [8.352, 1.308, -18.338], [2.524, 1.35, -18.345], [5.334, 9.436, -18.359], [2.486, 9.385, -18.355], [2.528, 5.359, -18.313], [8.142, 5.326, -18.248], [5.494, 5.36, -18.161], [2.508, 11.483, -17.06], [8.47, 11.46, -17.051], [5.156, 11.46, -17.008], [8.251, 7.403, -16.966], [2.482, 7.394, -16.811], [5.436, 7.485, -16.786], [2.534, 3.331, -16.765], [8.137, 3.275, -16.682], [5.482, 3.256, -16.701], [6.804, 0.97, -16.361], [1.021, 5.39, -16.292], [1.095, 1.253, -16.233], [3.942, 5.394, -16.22], [6.846, 9.681, -16.239], [3.914, 1.238, -16.176], [1.041, 9.514, -16.143], [3.894, 9.483, -16.16], [6.837, 5.524, -15.924], [8.158, 7.88, -14.744], [2.45, 11.46, -14.734], [8.391, 11.592, -14.647], [5.366, 11.457, -14.629], [2.398, 7.614, -14.285], [2.437, 3.279, -14.206], [6.468, 2.908, -14.206], [5.452, 7.998, -14.139], [8.631, 4.587, -14.057], [4.726, 4.975, -13.846], [4.425, 0.104, -12.051], [2.273, 1.697, -12.025], [0.052, 0.202, -12.002], [6.526, 1.679, -11.868], [8.488, 6.014, -11.769], [2.119, 7.371, -11.71], [6.352, 7.58, -11.68], [4.315, 5.978, -11.384], [4.303, 10.765, -9.882], [0.033, 10.778, -9.884], [2.16, 9.216, -9.797], [6.484, 9.297, -9.71], [2.121, 2.977, -9.685], [8.629, 4.519, -9.621], [6.515, 2.996, -9.571], [4.311, 4.384, -9.407], [2.16, 7.698, -7.612], [6.499, 7.693, -7.595], [4.293, 12.183, -7.582], [0.015, 12.159, -7.576], [2.14, 1.474, -7.543], [0.015, 6.142, -7.526], [6.486, 1.424, -7.502], [4.323, 6.185, -7.475], [2.16, 3.054, -5.399], [0.0, 10.689, -5.399], [2.16, 9.162, -5.399], [0.0, 4.581, -5.399], [6.478, 3.054, -5.399], [4.319, 10.689, -5.399], [6.478, 9.162, -5.399], [4.319, 4.581, -5.399], [4.319, 6.108, -3.239], [2.16, 1.527, -3.239], [4.319, 12.216, -3.239], [2.16, 7.635, -3.239], [0.0, 6.108, -3.239], [6.478, 1.527, -3.239], [0.0, 12.216, -3.239], [6.478, 7.635, -3.239], [6.478, 9.162, -1.08], [4.319, 4.581, -1.08], [6.478, 3.054, -1.08], [4.319, 10.689, -1.08], [2.16, 9.162, -1.08], [0.0, 4.581, -1.08], [2.16, 3.054, -1.08], [0.0, 10.689, -1.08], [0.0, 0.0, 1.08], [6.478, 7.635, 1.08], [0.0, 6.108, 1.08], [6.478, 1.527, 1.08], [4.319, 0.0, 1.08], [2.16, 7.635, 1.08], [4.319, 6.108, 1.08], [2.16, 1.527, 1.08], [2.16, 3.054, 3.239], [0.0, 10.689, 3.239], [2.16, 9.162, 3.239], [0.0, 4.581, 3.239], [6.478, 3.054, 3.239], [4.319, 10.689, 3.239], [6.478, 9.162, 3.239], [4.319, 4.581, 3.239], [4.319, 6.108, 5.399], [2.16, 1.527, 5.399], [4.319, 0.0, 5.399], [2.16, 7.635, 5.399], [0.0, 6.108, 5.399], [6.478, 1.527, 5.399], [0.0, 0.0, 5.399], [6.478, 7.635, 5.399], [6.473, 3.135, 7.472], [4.313, 10.588, 7.503], [2.144, 3.09, 7.526], [0.019, 10.638, 7.544], [2.143, 9.108, 7.575], [6.503, 9.129, 7.582], [4.298, 4.642, 7.596], [-0.0, 4.646, 7.612], [6.484, 1.337, 9.405], [4.278, 12.164, 9.569], [2.168, 1.474, 9.628], [0.036, 12.149, 9.68], [4.304, 6.249, 9.709], [0.0, 6.165, 9.795], [6.492, 7.711, 9.882], [2.122, 7.734, 9.886], [6.482, 2.94, 11.373], [4.439, 4.53, 11.68], [0.047, 4.319, 11.711], [2.309, 2.951, 11.791], [4.278, 10.846, 11.863], [2.105, 9.379, 12.001], [8.522, 10.866, 12.018], [6.374, 9.264, 12.052], [6.073, 1.938, 13.83], [2.171, 1.504, 14.075], [5.323, 4.944, 14.141], [4.364, 12.073, 14.202], [8.34, 0.233, 14.195], [8.373, 4.579, 14.277], [5.416, 8.411, 14.622], [2.42, 8.559, 14.644], [8.34, 8.424, 14.722], [2.599, 4.834, 14.728], [3.951, 2.49, 15.914], [1.098, 6.486, 16.127], [6.884, 6.444, 16.156], [6.864, 10.416, 16.156], [3.924, 6.636, 16.231], [6.839, 2.367, 16.208], [1.045, 10.439, 16.224], [1.12, 2.358, 16.283], [3.975, 10.152, 16.356], [2.66, 0.238, 16.664], [5.321, 0.224, 16.699], [8.243, 0.298, 16.757], [5.356, 4.447, 16.783], [8.308, 4.362, 16.81], [2.55, 4.369, 16.956], [5.631, 8.423, 16.997], [2.317, 8.425, 17.043], [8.288, 8.447, 17.049], [5.319, 2.323, 18.172], [2.67, 2.286, 18.221], [8.254, 2.324, 18.307], [5.521, 10.46, 18.325], [8.315, 6.35, 18.348], [8.273, 10.528, 18.335], [2.436, 10.49, 18.332], [5.452, 6.4, 18.352], [2.464, 6.397, 18.386], [1.123, 0.342, 18.784], [6.838, 0.326, 18.803], [3.99, 0.208, 18.8], [6.85, 4.359, 18.83], [4.005, 4.42, 18.907], [1.102, 4.317, 18.918], [3.992, 8.414, 18.93], [6.898, 8.403, 19.06], [1.081, 8.436, 19.085], [5.53, 2.332, 20.777], [5.548, 10.47, 20.865], [5.545, 6.388, 20.913], [2.685, 2.292, 20.805], [2.67, 10.486, 20.879], [2.672, 6.405, 20.913], [8.421, 2.32, 20.85], [8.43, 10.523, 20.882], [8.437, 6.349, 20.917], [4.143, 0.284, 21.39], [4.114, 8.432, 21.467], [4.111, 4.366, 21.437], [1.255, 0.287, 21.394], [1.258, 8.441, 21.523], [1.289, 4.357, 21.438], [6.976, 0.294, 21.39], [7.029, 8.422, 21.497], [6.98, 4.371, 21.406], [7.008, 2.332, 22.895], [6.976, 10.466, 22.969], [7.0, 6.396, 23.018], [4.136, 2.323, 22.947], [4.138, 10.472, 22.979], [4.103, 6.393, 23.02], [1.252, 2.313, 22.91], [1.271, 10.477, 23.013], [1.277, 6.401, 23.029], [5.548, 0.289, 23.492], [5.53, 8.403, 23.596], [5.549, 4.388, 23.529], [2.677, 0.286, 23.502], [2.684, 8.437, 23.639], [2.672, 4.358, 23.554], [8.426, 0.243, 23.498], [8.431, 8.434, 23.567], [8.432, 4.408, 23.521]]}, "structure_relaxed_in_r2scan": {"lattice_angstrom": [[8.638, 0.0, 0.0], [0.0, 12.216, 0.0], [-2.765, 3.074, 44.451]], "species": ["Ti", "Ti", "Ti", "Ti", "Ti", "Ti", "Ti", "Ti", "Ti", "Ni", "Ni", "Ni", "Ni", "Ni", "Ni", "Ni", "Ni", "Ni", "Ni", "Ni", "Ni", "Ni", "Ni", "Ni", "Ni", "Ni", "Ni", "Ti", "Ti", "Ti", "Ti", "Ti", "Ti", "Ti", "Ti", "Ti", "As", "As", "As", "As", "In", "In", "In", "In", "As", "As", "In", "As", "In", "As", "In", "As", "As", "In", "As", "As", "In", "In", "In", "As", "In", "As", "As", "As", "In", "In", "As", "In", "As", "In", "In", "As", "In", "As", "In", "As", "In", "As", "In", "As", "In", "As", "In", "As", "In", "As", "In", "As", "In", "As", "In", "As", "In", "As", "In", "As", "In", "As", "In", "As", "In", "As", "In", "As", "In", "As", "In", "As", "In", "As", "In", "As", "In", "As", "In", "As", "In", "As", "In", "As", "In", "As", "In", "In", "As", "As", "As", "In", "As", "In", "In", "In", "As", "As", "In", "As", "As", "In", "As", "In", "As", "In", "As", "As", "In", "In", "In", "In", "As", "As", "As", "As", "Ti", "Ti", "Ti", "Ti", "Ti", "Ti", "Ti", "Ti", "Ti", "Ni", "Ni", "Ni", "Ni", "Ni", "Ni", "Ni", "Ni", "Ni", "Ni", "Ni", "Ni", "Ni", "Ni", "Ni", "Ni", "Ni", "Ni", "Ti", "Ti", "Ti", "Ti", "Ti", "Ti", "Ti", "Ti", "Ti", "Ti", "Ti", "Ti", "Ti", "Ti", "Ti", "Ti", "Ti", "Ti", "Ni", "Ni", "Ni", "Ni", "Ni", "Ni", "Ni", "Ni", "Ni", "Ni", "Ni", "Ni", "Ni", "Ni", "Ni", "Ni", "Ni", "Ni", "Ti", "Ti", "Ti", "Ti", "Ti", "Ti", "Ti", "Ti", "Ti"], "cartesian_positions_angstrom": [[3.924, 11.434, -19.09], [1.082, 11.444, -19.093], [6.818, 11.396, -18.95], [1.082, 7.356, -18.946], [6.811, 7.472, -18.913], [3.958, 7.344, -18.872], [6.813, 3.259, -18.859], [1.041, 3.346, -18.846], [3.96, 3.362, -18.833], [8.342, 9.416, -18.424], [5.306, 1.27, -18.385], [8.287, 1.281, -18.383], [2.497, 1.335, -18.408], [5.279, 9.411, -18.418], [2.503, 9.354, -18.404], [2.502, 5.326, -18.314], [8.154, 5.32, -18.306], [5.479, 5.348, -18.23], [2.493, 11.461, -17.107], [8.482, 11.431, -17.075], [5.124, 11.429, -17.05], [8.25, 7.375, -16.961], [2.465, 7.353, -16.827], [5.436, 7.464, -16.821], [2.488, 3.29, -16.772], [8.107, 3.258, -16.756], [5.48, 3.24, -16.76], [6.778, 0.916, -16.38], [1.022, 5.373, -16.324], [1.054, 1.214, -16.318], [3.958, 5.372, -16.252], [6.822, 9.707, -16.284], [3.9, 1.211, -16.304], [1.059, 9.49, -16.223], [3.915, 9.42, -16.184], [6.851, 5.59, -15.966], [8.163, 8.018, -14.74], [2.456, 11.481, -14.781], [8.304, 11.659, -14.69], [5.332, 11.5, -14.657], [2.458, 7.778, -14.257], [2.404, 3.291, -14.223], [6.507, 2.928, -14.289], [5.453, 8.212, -14.097], [8.619, 4.665, -14.028], [4.682, 4.931, -13.855], [4.485, 0.111, -12.074], [2.283, 1.649, -12.07], [0.044, 0.169, -12.06], [6.559, 1.716, -11.915], [8.473, 6.06, -11.79], [2.11, 7.385, -11.704], [6.337, 7.606, -11.662], [4.31, 5.987, -11.439], [4.316, 10.788, -9.87], [0.031, 10.786, -9.884], [2.172, 9.227, -9.817], [6.484, 9.298, -9.692], [2.122, 2.961, -9.748], [8.64, 4.537, -9.642], [6.526, 3.006, -9.613], [4.308, 4.388, -9.445], [2.166, 7.709, -7.609], [6.5, 7.68, -7.575], [4.296, 12.199, -7.591], [0.02, 12.166, -7.593], [2.141, 1.497, -7.551], [0.028, 6.137, -7.544], [6.491, 1.444, -7.512], [4.318, 6.171, -7.504], [2.16, 3.054, -5.399], [0.0, 10.689, -5.399], [2.16, 9.162, -5.399], [0.0, 4.581, -5.399], [6.478, 3.054, -5.399], [4.319, 10.689, -5.399], [6.478, 9.162, -5.399], [4.319, 4.581, -5.399], [4.319, 6.108, -3.239], [2.16, 1.527, -3.239], [4.319, 12.216, -3.239], [2.16, 7.635, -3.239], [0.0, 6.108, -3.239], [6.478, 1.527, -3.239], [0.0, 12.216, -3.239], [6.478, 7.635, -3.239], [6.478, 9.162, -1.08], [4.319, 4.581, -1.08], [6.478, 3.054, -1.08], [4.319, 10.689, -1.08], [2.16, 9.162, -1.08], [0.0, 4.581, -1.08], [2.16, 3.054, -1.08], [0.0, 10.689, -1.08], [0.0, 0.0, 1.08], [6.478, 7.635, 1.08], [0.0, 6.108, 1.08], [6.478, 1.527, 1.08], [4.319, 0.0, 1.08], [2.16, 7.635, 1.08], [4.319, 6.108, 1.08], [2.16, 1.527, 1.08], [2.16, 3.054, 3.239], [0.0, 10.689, 3.239], [2.16, 9.162, 3.239], [0.0, 4.581, 3.239], [6.478, 3.054, 3.239], [4.319, 10.689, 3.239], [6.478, 9.162, 3.239], [4.319, 4.581, 3.239], [4.319, 6.108, 5.399], [2.16, 1.527, 5.399], [4.319, 0.0, 5.399], [2.16, 7.635, 5.399], [0.0, 6.108, 5.399], [6.478, 1.527, 5.399], [0.0, 0.0, 5.399], [6.478, 7.635, 5.399], [6.478, 3.121, 7.501], [4.307, 10.606, 7.51], [2.132, 3.086, 7.542], [0.019, 10.658, 7.549], [2.14, 9.113, 7.592], [6.501, 9.145, 7.59], [4.297, 4.63, 7.578], [-0.007, 4.658, 7.61], [6.49, 1.336, 9.438], [4.271, 12.174, 9.606], [2.156, 1.487, 9.638], [0.038, 12.125, 9.742], [4.313, 6.249, 9.695], [-0.013, 6.178, 9.816], [6.482, 7.739, 9.871], [2.128, 7.737, 9.886], [6.491, 2.938, 11.43], [4.462, 4.553, 11.66], [0.05, 4.336, 11.7], [2.325, 3.009, 11.785], [4.236, 10.889, 11.906], [2.114, 9.341, 12.058], [8.514, 10.82, 12.066], [6.31, 9.284, 12.069], [6.117, 1.887, 13.848], [2.18, 1.619, 14.028], [5.337, 5.139, 14.104], [4.294, 12.101, 14.28], [8.394, 0.248, 14.218], [8.337, 4.738, 14.252], [5.466, 8.459, 14.651], [2.502, 8.62, 14.686], [8.337, 8.44, 14.773], [2.617, 4.987, 14.728], [3.945, 2.54, 15.975], [1.092, 6.456, 16.218], [6.874, 6.386, 16.175], [6.892, 10.387, 16.292], [3.966, 6.669, 16.268], [6.837, 2.34, 16.244], [1.097, 10.387, 16.304], [1.13, 2.343, 16.313], [4.013, 10.102, 16.377], [2.686, 0.219, 16.743], [5.324, 0.204, 16.751], [8.305, 0.254, 16.765], [5.359, 4.422, 16.814], [8.328, 4.321, 16.823], [2.552, 4.339, 16.951], [5.666, 8.394, 17.044], [2.313, 8.395, 17.07], [8.304, 8.423, 17.099], [5.336, 2.309, 18.233], [2.65, 2.281, 18.284], [8.294, 2.293, 18.308], [5.506, 10.451, 18.379], [8.302, 6.319, 18.398], [8.306, 10.511, 18.398], [2.505, 10.462, 18.375], [5.501, 6.373, 18.404], [2.474, 6.381, 18.418], [1.139, 0.313, 18.833], [6.864, 0.32, 18.835], [4.006, 0.223, 18.839], [6.864, 4.325, 18.867], [4.009, 4.417, 18.908], [1.103, 4.323, 18.934], [4.004, 8.374, 18.944], [6.897, 8.388, 19.077], [1.101, 8.405, 19.09], [5.526, 2.31, 20.834], [5.544, 10.457, 20.902], [5.542, 6.373, 20.928], [2.684, 2.285, 20.859], [2.663, 10.476, 20.903], [2.661, 6.378, 20.928], [8.417, 2.31, 20.866], [8.425, 10.511, 20.896], [8.424, 6.324, 20.926], [4.13, 0.271, 21.406], [4.092, 8.42, 21.443], [4.108, 4.341, 21.439], [1.234, 0.276, 21.401], [1.233, 8.419, 21.518], [1.267, 4.341, 21.439], [6.974, 0.276, 21.396], [7.033, 8.406, 21.497], [6.967, 4.348, 21.414], [7.013, 2.314, 22.929], [6.986, 10.447, 23.0], [6.978, 6.383, 23.04], [4.134, 2.304, 23.002], [4.119, 10.454, 23.004], [4.104, 6.382, 23.029], [1.214, 2.303, 22.938], [1.253, 10.454, 23.03], [1.275, 6.382, 23.056], [5.558, 0.267, 23.508], [5.533, 8.402, 23.576], [5.552, 4.364, 23.537], [2.671, 0.265, 23.512], [2.691, 8.424, 23.614], [2.678, 4.345, 23.548], [8.433, 0.221, 23.529], [8.437, 8.406, 23.579], [8.432, 4.411, 23.54]]}}, {"contact_face": "(001)", "contact_strains_percent": [2.5, -0.9], "area_angstrom2": 105.5, "formula": "As54In50Ni54Ti54", "electron_barrier_eV": -0.43, "hole_barrier_eV": 0.68, "interface_energy_J_per_m2": 0.61, "rough_electron_barriers_at_the_semiconductors_upper_and_lower_faces_from_the_field_in_its_middle_eV": [-0.59, -0.28], "k_mesh": [4, 2, 1], "largest_force_eV_per_angstrom": 0.087, "relaxation_settled": true, "thickest_mixed_layer_angstrom": 0.0, "contact_atoms": 108, "contact_atoms_over_3.6_angstrom_from_the_semiconductors": 72, "structure_from_the_learned_potential": {"lattice_angstrom": [[8.638, 0.0, 0.0], [0.0, 12.216, 0.0], [3.018, 2.909, 41.392]], "species": ["Ti", "Ti", "Ti", "Ti", "Ti", "Ti", "Ti", "Ti", "Ti", "Ni", "Ni", "Ni", "Ni", "Ni", "Ni", "Ni", "Ni", "Ni", "Ni", "Ni", "Ni", "Ni", "Ni", "Ni", "Ni", "Ni", "Ni", "Ti", "Ti", "Ti", "Ti", "Ti", "Ti", "Ti", "Ti", "Ti", "As", "As", "As", "As", "As", "In", "In", "In", "In", "As", "As", "In", "In", "In", "As", "As", "As", "In", "As", "In", "As", "In", "As", "In", "In", "As", "As", "In", "In", "As", "As", "In", "In", "As", "In", "As", "In", "As", "In", "As", "In", "As", "In", "As", "In", "As", "In", "As", "In", "As", "In", "As", "In", "As", "In", "As", "In", "As", "In", "As", "In", "As", "In", "As", "In", "As", "In", "As", "In", "As", "In", "As", "In", "As", "In", "As", "In", "As", "In", "As", "As", "In", "In", "As", "In", "As", "In", "As", "In", "As", "In", "As", "As", "In", "In", "As", "In", "In", "In", "As", "As", "As", "As", "As", "Ti", "Ti", "Ti", "Ti", "Ti", "Ti", "Ti", "Ti", "Ti", "Ni", "Ni", "Ni", "Ni", "Ni", "Ni", "Ni", "Ni", "Ni", "Ni", "Ni", "Ni", "Ni", "Ni", "Ni", "Ni", "Ni", "Ni", "Ti", "Ti", "Ti", "Ti", "Ti", "Ti", "Ti", "Ti", "Ti", "Ti", "Ti", "Ti", "Ti", "Ti", "Ti", "Ti", "Ti", "Ti", "Ni", "Ni", "Ni", "Ni", "Ni", "Ni", "Ni", "Ni", "Ni", "Ni", "Ni", "Ni", "Ni", "Ni", "Ni", "Ni", "Ni", "Ni", "Ti", "Ti", "Ti", "Ti", "Ti", "Ti", "Ti", "Ti", "Ti"], "cartesian_positions_angstrom": [[6.906, 1.589, -18.596], [2.132, 2.99, -18.51], [0.222, 8.298, -18.456], [4.989, 7.071, -18.442], [4.093, 9.675, -18.453], [7.976, 11.074, -18.499], [3.034, 0.161, -18.503], [5.93, 4.331, -18.426], [1.093, 5.677, -18.379], [4.514, 2.187, -17.996], [0.661, 0.997, -17.972], [1.738, 10.232, -17.914], [5.508, 11.676, -17.926], [3.492, 5.135, -17.862], [8.333, 3.642, -17.852], [6.477, 9.032, -17.827], [7.365, 6.384, -17.786], [2.592, 7.679, -17.69], [8.473, 9.585, -16.53], [7.37, 0.308, -16.576], [2.56, 1.607, -16.507], [5.397, 5.826, -16.434], [6.442, 2.803, -16.474], [1.644, 4.368, -16.413], [3.587, 10.956, -16.451], [4.56, 8.377, -16.273], [0.642, 7.015, -16.218], [4.085, 3.642, -15.99], [4.902, 0.825, -15.929], [1.2, 11.705, -15.951], [0.188, 2.277, -15.792], [7.695, 4.954, -15.694], [6.174, 10.469, -15.694], [6.922, 7.752, -15.61], [3.047, 6.319, -15.564], [2.178, 9.058, -15.485], [7.812, 12.25, -14.292], [8.542, 9.824, -14.237], [5.222, 5.262, -14.17], [1.09, 4.24, -14.145], [4.036, 11.24, -14.126], [2.725, 1.957, -13.982], [6.031, 2.7, -13.899], [4.701, 8.638, -13.66], [0.309, 6.865, -13.49], [2.52, 7.734, -12.224], [6.61, 7.664, -12.001], [4.539, 6.027, -11.64], [8.453, 0.231, -11.646], [4.273, 12.18, -11.527], [2.134, 1.454, -11.532], [6.282, 1.69, -11.512], [8.601, 4.872, -9.972], [2.178, 9.075, -9.853], [0.036, 10.639, -9.764], [6.588, 9.06, -9.73], [4.385, 10.497, -9.593], [1.961, 3.254, -9.577], [4.277, 4.547, -9.553], [6.594, 3.288, -9.439], [8.646, 6.025, -7.613], [2.106, 7.658, -7.606], [2.16, 1.538, -7.569], [0.04, 12.183, -7.556], [4.318, 12.221, -7.54], [6.517, 7.605, -7.543], [6.509, 1.489, -7.529], [4.291, 6.202, -7.493], [2.16, 3.054, -5.399], [0.0, 10.689, -5.399], [2.16, 9.162, -5.399], [0.0, 4.581, -5.399], [6.478, 3.054, -5.399], [4.319, 10.689, -5.399], [6.478, 9.162, -5.399], [4.319, 4.581, -5.399], [4.319, 6.108, -3.239], [2.16, 1.527, -3.239], [4.319, 12.216, -3.239], [2.16, 7.635, -3.239], [0.0, 6.108, -3.239], [6.478, 1.527, -3.239], [0.0, 12.216, -3.239], [6.478, 7.635, -3.239], [6.478, 9.162, -1.08], [4.319, 4.581, -1.08], [6.478, 3.054, -1.08], [4.319, 10.689, -1.08], [2.16, 9.162, -1.08], [0.0, 4.581, -1.08], [2.16, 3.054, -1.08], [0.0, 10.689, -1.08], [0.0, 0.0, 1.08], [6.478, 7.635, 1.08], [0.0, 6.108, 1.08], [6.478, 1.527, 1.08], [4.319, 0.0, 1.08], [2.16, 7.635, 1.08], [4.319, 6.108, 1.08], [2.16, 1.527, 1.08], [2.16, 3.054, 3.239], [0.0, 10.689, 3.239], [2.16, 9.162, 3.239], [0.0, 4.581, 3.239], [6.478, 3.054, 3.239], [4.319, 10.689, 3.239], [6.478, 9.162, 3.239], [4.319, 4.581, 3.239], [4.319, 6.108, 5.399], [2.16, 1.527, 5.399], [4.319, 0.0, 5.399], [2.16, 7.635, 5.399], [0.0, 6.108, 5.399], [6.478, 1.527, 5.399], [0.0, 0.0, 5.399], [6.478, 7.635, 5.399], [8.617, 10.557, 7.456], [6.333, 9.226, 7.476], [2.209, 9.2, 7.477], [0.06, 4.498, 7.526], [6.494, 3.072, 7.527], [4.308, 4.57, 7.611], [2.23, 2.975, 7.617], [4.283, 10.828, 7.682], [0.295, 0.044, 9.348], [6.206, 7.5, 9.452], [8.413, 6.108, 9.546], [1.924, 7.688, 9.628], [6.79, 1.529, 9.651], [4.008, 6.041, 9.783], [4.476, 0.141, 9.933], [2.26, 1.678, 9.965], [8.314, 2.629, 11.568], [1.479, 9.108, 11.772], [6.67, 8.384, 11.813], [5.154, 10.677, 12.02], [0.686, 11.734, 12.049], [7.578, 5.27, 12.078], [3.047, 5.241, 12.24], [4.699, 2.337, 12.286], [2.24, 1.78, 12.925], [6.859, 0.428, 13.35], [5.218, 5.964, 13.511], [3.071, 11.384, 13.628], [1.083, 4.385, 13.633], [0.288, 7.266, 13.705], [4.192, 8.699, 13.743], [8.03, 10.038, 13.808], [6.398, 3.276, 13.841], [3.782, 3.777, 13.991], [2.702, 6.633, 14.128], [8.583, 2.185, 14.174], [4.597, 1.135, 14.246], [1.788, 9.256, 14.307], [5.568, 10.77, 14.344], [6.559, 7.969, 14.35], [0.748, 12.069, 14.352], [7.482, 5.447, 14.435], [1.888, 2.995, 15.525], [2.697, 0.558, 15.688], [4.61, 7.215, 15.703], [6.631, 1.668, 15.682], [5.526, 4.672, 15.683], [3.653, 10.017, 15.766], [0.828, 5.958, 15.734], [7.462, 11.418, 15.767], [8.504, 8.62, 15.81], [3.12, 5.157, 16.154], [4.289, 2.55, 16.228], [8.09, 3.834, 16.257], [2.277, 7.927, 16.331], [1.283, 10.673, 16.356], [6.058, 9.326, 16.372], [5.043, 12.02, 16.377], [0.335, 1.149, 16.42], [7.033, 6.625, 16.443], [7.521, 11.289, 18.296], [3.668, 9.925, 18.355], [8.521, 8.612, 18.364], [6.577, 1.759, 18.264], [2.76, 0.443, 18.263], [5.615, 4.514, 18.234], [1.837, 3.155, 18.16], [4.618, 7.222, 18.275], [0.82, 5.882, 18.288], [5.144, 11.904, 18.893], [1.284, 10.662, 18.888], [6.084, 9.248, 18.9], [4.22, 2.446, 18.778], [0.358, 1.101, 18.883], [3.216, 5.192, 18.77], [8.038, 3.771, 18.756], [2.247, 7.908, 18.898], [7.051, 6.595, 18.887], [7.999, 9.987, 20.432], [4.165, 8.555, 20.45], [0.342, 7.208, 20.437], [7.066, 0.396, 20.406], [3.204, 11.304, 20.419], [6.113, 3.128, 20.333], [2.289, 1.828, 20.353], [5.123, 5.881, 20.352], [1.314, 4.452, 20.293], [5.59, 10.59, 21.058], [1.76, 9.258, 21.008], [6.584, 7.908, 20.997], [4.671, 1.098, 20.928], [0.847, 11.997, 21.0], [3.731, 3.832, 20.86], [8.489, 2.46, 20.93], [2.727, 6.517, 20.953], [7.528, 5.154, 20.866]]}, "structure_relaxed_in_r2scan": {"lattice_angstrom": [[8.638, 0.0, 0.0], [0.0, 12.216, 0.0], [2.948, 3.164, 41.422]], "species": ["Ti", "Ti", "Ti", "Ti", "Ti", "Ti", "Ti", "Ti", "Ti", "Ni", "Ni", "Ni", "Ni", "Ni", "Ni", "Ni", "Ni", "Ni", "Ni", "Ni", "Ni", "Ni", "Ni", "Ni", "Ni", "Ni", "Ni", "Ti", "Ti", "Ti", "Ti", "Ti", "Ti", "Ti", "Ti", "Ti", "As", "As", "As", "As", "As", "In", "In", "In", "In", "As", "As", "In", "In", "In", "As", "As", "As", "In", "As", "In", "As", "In", "As", "In", "In", "As", "As", "In", "In", "As", "As", "In", "In", "As", "In", "As", "In", "As", "In", "As", "In", "As", "In", "As", "In", "As", "In", "As", "In", "As", "In", "As", "In", "As", "In", "As", "In", "As", "In", "As", "In", "As", "In", "As", "In", "As", "In", "As", "In", "As", "In", "As", "In", "As", "In", "As", "In", "As", "In", "As", "As", "In", "In", "As", "In", "As", "In", "As", "In", "As", "In", "As", "As", "In", "In", "As", "In", "In", "In", "As", "As", "As", "As", "As", "Ti", "Ti", "Ti", "Ti", "Ti", "Ti", "Ti", "Ti", "Ti", "Ni", "Ni", "Ni", "Ni", "Ni", "Ni", "Ni", "Ni", "Ni", "Ni", "Ni", "Ni", "Ni", "Ni", "Ni", "Ni", "Ni", "Ni", "Ti", "Ti", "Ti", "Ti", "Ti", "Ti", "Ti", "Ti", "Ti", "Ti", "Ti", "Ti", "Ti", "Ti", "Ti", "Ti", "Ti", "Ti", "Ni", "Ni", "Ni", "Ni", "Ni", "Ni", "Ni", "Ni", "Ni", "Ni", "Ni", "Ni", "Ni", "Ni", "Ni", "Ni", "Ni", "Ni", "Ti", "Ti", "Ti", "Ti", "Ti", "Ti", "Ti", "Ti", "Ti"], "cartesian_positions_angstrom": [[6.871, 1.565, -18.605], [2.121, 2.964, -18.508], [0.227, 8.278, -18.518], [5.012, 7.04, -18.474], [4.081, 9.68, -18.466], [7.934, 11.061, -18.523], [3.035, 0.153, -18.532], [5.918, 4.298, -18.448], [1.119, 5.634, -18.398], [4.481, 2.214, -18.044], [0.621, 1.017, -18.014], [1.732, 10.251, -17.99], [5.46, 11.721, -17.946], [3.509, 5.102, -17.898], [8.31, 3.648, -17.899], [6.439, 9.08, -17.917], [7.387, 6.35, -17.88], [2.591, 7.671, -17.802], [8.467, 9.589, -16.624], [7.305, 0.376, -16.563], [2.534, 1.634, -16.528], [5.438, 5.884, -16.448], [6.418, 2.787, -16.508], [1.647, 4.376, -16.374], [3.538, 10.942, -16.415], [4.534, 8.402, -16.336], [0.661, 6.979, -16.284], [4.109, 3.645, -16.005], [4.8, 0.863, -15.96], [1.17, 11.734, -16.06], [0.185, 2.297, -15.839], [7.62, 4.927, -15.761], [6.239, 10.553, -15.744], [6.942, 7.795, -15.824], [3.071, 6.322, -15.708], [2.12, 9.044, -15.661], [7.974, 12.246, -14.322], [8.544, 9.783, -14.316], [5.086, 5.223, -14.193], [0.851, 4.153, -14.097], [4.241, 11.28, -14.132], [2.697, 2.025, -13.998], [6.097, 2.704, -13.943], [4.715, 8.639, -13.75], [0.244, 6.84, -13.546], [2.495, 7.738, -12.261], [6.573, 7.673, -12.008], [4.504, 6.064, -11.646], [8.462, 0.258, -11.657], [4.293, 12.171, -11.547], [2.156, 1.445, -11.545], [6.285, 1.7, -11.548], [8.612, 4.881, -9.983], [2.168, 9.068, -9.902], [0.026, 10.649, -9.771], [6.569, 9.058, -9.751], [4.369, 10.507, -9.586], [1.973, 3.248, -9.607], [4.284, 4.545, -9.564], [6.604, 3.291, -9.474], [8.654, 6.031, -7.624], [2.105, 7.674, -7.606], [2.152, 1.546, -7.563], [0.037, 12.183, -7.571], [4.314, 12.232, -7.551], [6.52, 7.61, -7.536], [6.512, 1.502, -7.531], [4.288, 6.204, -7.515], [2.16, 3.054, -5.399], [0.0, 10.689, -5.399], [2.16, 9.162, -5.399], [0.0, 4.581, -5.399], [6.478, 3.054, -5.399], [4.319, 10.689, -5.399], [6.478, 9.162, -5.399], [4.319, 4.581, -5.399], [4.319, 6.108, -3.239], [2.16, 1.527, -3.239], [4.319, 12.216, -3.239], [2.16, 7.635, -3.239], [0.0, 6.108, -3.239], [6.478, 1.527, -3.239], [0.0, 12.216, -3.239], [6.478, 7.635, -3.239], [6.478, 9.162, -1.08], [4.319, 4.581, -1.08], [6.478, 3.054, -1.08], [4.319, 10.689, -1.08], [2.16, 9.162, -1.08], [0.0, 4.581, -1.08], [2.16, 3.054, -1.08], [0.0, 10.689, -1.08], [0.0, 0.0, 1.08], [6.478, 7.635, 1.08], [0.0, 6.108, 1.08], [6.478, 1.527, 1.08], [4.319, 0.0, 1.08], [2.16, 7.635, 1.08], [4.319, 6.108, 1.08], [2.16, 1.527, 1.08], [2.16, 3.054, 3.239], [0.0, 10.689, 3.239], [2.16, 9.162, 3.239], [0.0, 4.581, 3.239], [6.478, 3.054, 3.239], [4.319, 10.689, 3.239], [6.478, 9.162, 3.239], [4.319, 4.581, 3.239], [4.319, 6.108, 5.399], [2.16, 1.527, 5.399], [4.319, 0.0, 5.399], [2.16, 7.635, 5.399], [0.0, 6.108, 5.399], [6.478, 1.527, 5.399], [0.0, 0.0, 5.399], [6.478, 7.635, 5.399], [8.623, 10.555, 7.46], [6.329, 9.228, 7.499], [2.228, 9.2, 7.496], [0.062, 4.516, 7.528], [6.498, 3.069, 7.553], [4.317, 4.588, 7.606], [2.237, 2.996, 7.611], [4.283, 10.858, 7.689], [0.254, 0.045, 9.37], [6.24, 7.49, 9.458], [8.474, 6.138, 9.569], [1.987, 7.708, 9.656], [6.766, 1.544, 9.683], [4.053, 6.02, 9.848], [4.446, 0.144, 10.016], [2.211, 1.701, 9.937], [8.348, 2.622, 11.601], [1.475, 9.128, 11.793], [6.716, 8.384, 11.826], [4.975, 10.527, 11.98], [0.669, 11.745, 12.075], [7.589, 5.288, 12.104], [3.103, 5.292, 12.309], [4.648, 2.374, 12.285], [2.254, 1.788, 13.066], [6.881, 0.444, 13.638], [5.213, 5.989, 13.645], [3.077, 11.385, 13.659], [1.1, 4.428, 13.669], [0.253, 7.276, 13.769], [4.156, 8.681, 13.739], [8.081, 10.033, 13.796], [6.38, 3.311, 13.818], [3.763, 3.767, 14.068], [2.687, 6.642, 14.212], [8.564, 2.267, 14.231], [4.603, 1.207, 14.279], [1.773, 9.259, 14.336], [5.626, 10.701, 14.284], [6.545, 8.01, 14.369], [0.768, 12.085, 14.398], [7.495, 5.409, 14.478], [1.84, 3.044, 15.617], [2.715, 0.539, 15.769], [4.616, 7.259, 15.765], [6.615, 1.771, 15.759], [5.547, 4.624, 15.743], [3.668, 10.013, 15.771], [0.828, 5.949, 15.791], [7.477, 11.372, 15.803], [8.481, 8.65, 15.848], [3.143, 5.177, 16.218], [4.214, 2.542, 16.256], [8.084, 3.848, 16.296], [2.25, 7.927, 16.353], [1.294, 10.674, 16.376], [6.059, 9.324, 16.386], [5.075, 12.018, 16.335], [0.328, 1.145, 16.4], [7.04, 6.625, 16.45], [7.535, 11.258, 18.328], [3.697, 9.897, 18.347], [8.535, 8.576, 18.369], [6.577, 1.735, 18.295], [2.782, 0.414, 18.299], [5.624, 4.487, 18.271], [1.833, 3.118, 18.225], [4.62, 7.188, 18.312], [0.83, 5.849, 18.33], [5.158, 11.898, 18.861], [1.311, 10.612, 18.878], [6.098, 9.218, 18.886], [4.21, 2.446, 18.8], [0.367, 1.083, 18.863], [3.225, 5.152, 18.798], [8.048, 3.747, 18.769], [2.264, 7.878, 18.887], [7.053, 6.572, 18.882], [8.029, 9.926, 20.449], [4.181, 8.546, 20.471], [0.353, 7.185, 20.461], [7.081, 0.373, 20.424], [3.241, 11.247, 20.426], [6.122, 3.102, 20.374], [2.293, 1.787, 20.39], [5.134, 5.852, 20.391], [1.315, 4.429, 20.35], [5.614, 10.61, 21.028], [1.771, 9.247, 20.996], [6.582, 7.911, 20.989], [4.675, 1.106, 20.927], [0.845, 11.986, 20.968], [3.719, 3.837, 20.897], [8.492, 2.452, 20.942], [2.748, 6.531, 20.96], [7.515, 5.156, 20.877]]}}], "notes_on_the_results": {"notes": ["in cell 1 the two interfaces together are rich in the semiconductor's anions, as the search could choose among a face's endings and add atoms; a real contact with fewer to draw on could have another barrier", "at electron barriers under 0.11 eV the Fermi level is inside r²SCAN's own conduction band, whose electrons may hold the barrier up", "in 1 of its 3 cells the two crystals have mixed, so the interface isn't abrupt: the barrier there is that of the mixed layer found, and not of the contact's own crystal and face, and the interface energy includes the heat of that reaction, as far as this thin cell and short search let it go", "the search could add or remove atoms at the chemical potentials given, as if from a reservoir, and the interface energy includes what that gained; had the two crystals been their only source, with pure elements left over, the same cells would give 0.80 J/m², or less if those elements reacted in turn"]}, "run_times": ["structure search with the learned potential PET-MAD, 3 runs (107 to 224 atoms): 499 to 1,229 s each on 16 vCPUs (AMD EPYC, Intel Xeon).", "r²SCAN relaxation in our DFT code (107 atoms): 100 s on 16 vCPUs (AMD EPYC).", "r²SCAN single point in our DFT code (107 atoms): 1,081 s on 16 vCPUs (AMD EPYC).", "r²SCAN relaxation in our DFT code, 2 runs (212 to 224 atoms): 592 to 691 s each on 60 vCPUs (Intel Xeon).", "r²SCAN single point in our DFT code, 2 runs (212 to 224 atoms): 201 to 256 s each on 60 vCPUs (AMD EPYC)."]}